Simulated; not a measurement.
{"formula": "ScZr2N3", "space_group": "Immm", "property": "electron–phonon coupling and superconductivity", "method": {"name": "Harmonic phonons and their coupling to the electrons by linear response in r²SCAN, without spin–orbit coupling, and then the isotropic Eliashberg equations, with an assumed μ* of 0.13, the conventional value (arXiv:cond-mat/9604124), which we take at the phonons' root mean square energy", "program": "dft", "known_error": "In our tests on 39 superconductors it gave 0.3 to 5.5 times the measured transition temperature, and typically 1.3 times, on 20 its λ was typically 1.5 times the value inferred from experiment, and a few metals that hardly superconduct, or don't, got transitions of up to 12 K."}, "notes": ["The mesh of phonons stands for a supercell 11 Å wide. The electrons' smearing of 0.4 eV, with which the phonons were calculated, can hide a weak charge-density wave. For the sums over the Fermi surface, the phonons and their coupling were interpolated onto a much denser mesh.", "Our own script gets the gap at 0 K, which is Δ and not 2Δ, from the isotropic transition by Mitrović's fit, the coherence length from that gap, and the penetration depth from λ and the plasma energy, as means over directions for a crystal without defects."], "caution": "Some of these results are doubtful; see the notes after them.", "structure": {"cell": {"a": 3.218, "b": 4.55, "c": 9.681}, "sites": [["Sc", "2a", 0, 0, 0], ["Zr", "4i", 0, 0, 0.3356], ["N", "2d", 0.5, 0, 0.5], ["N", "4j", 0.5, 0, 0.1644]], "relaxed_in": "r²SCAN", "starting_structure": "a calculated one from the Alexandria database"}, "values": {"electron_phonon_coupling_lambda": 0.53, "lambda_by_the_element_that_moves": {"Sc": 0.09, "Zr": 0.22, "N": 0.22}, "three_lowest_branches_share_of_lambda_percent": 20, "most_strongly_coupled_share_of_the_zone_that_gives_half_of_lambda_percent": 43, "superconducting_temperature_K": 3.5, "superconducting_temperature_at_other_mu_star_K": {"0.10": 5.7, "0.16": 1.9}, "superconducting_temperature_anisotropic_K": 3.9, "superconducting_temperature_by_mcmillans_formula_K": 4.0, "superconducting_temperature_by_allen_and_dynes_formula_K": 4.1, "superconducting_gap_meV": 0.53, "gap_spread_percent": 54, "london_penetration_depth_nm": 35, "coherence_length_nm": 240, "sommerfeld_coefficient_with_phonon_enhancement_mJ_per_K2_per_mol_of_formula_units": 5.4, "states_of_both_spins_at_fermi_level_per_eV_per_atom": 0.25, "plasma_energy_eV": 6.9, "root_mean_square_fermi_speed_1e6_m_per_s": 0.93, "coupling_weighted_logarithmic_mean_phonon_energy_meV": 37, "coupling_weighted_root_mean_square_phonon_energy_meV": 44, "lambda_times_mean_square_phonon_energy_meV2": 1000, "phonon_energy_below_which_half_of_lambda_lies_meV": 35, "highest_phonon_energy_meV": 68}, "ground_state": {"method": "r²SCAN", "program": "dft", "energy_above_hull_meV_per_atom": 2, "magnetic_order": "none"}, "notes_on_the_results": {"notes": ["The anisotropic transition temperature is from equations that let the gap vary over the Fermi surface, and follow the density of states away from the Fermi level. At a quarter of that temperature, the middle 90% of the states at the Fermi level have gaps of 0.40 to 0.70 meV, a spread of 54% of their mean.", "With an eighth of the points on the mesh for the Fermi surface, λ comes out 1% lower, and the transition 0.2 K lower. The full mesh's density of states is within 3% of the converged one. The phonons' own mesh wasn't refined. At q = (0, 0.5, 0.5) and q = (0.5, 0, 0.5) in the reciprocal axes of the cell that is given, where a distortion would double the primitive cell, the phonons are merely interpolated, so an instability there could be missed."]}, "run_times": {"this_property": ["r²SCAN single point (6 atoms, 128 k-points): 5 s on 4 vCPUs (Intel Xeon Platinum 8488C).", "r²SCAN single point (6 atoms, 1,125 k-points): 5 s on 16 vCPUs (Intel Xeon).", "r²SCAN relaxation (6 atoms, 540 k-points, 2 steps): 9 s on 4 vCPUs (Intel Xeon 6975P-C).", "r²SCAN DFPT electron–phonon coupling with its ground state, Boltzmann resistivity and Eliashberg equations (6 atoms, 432 k-points, 16-point q-mesh, 8,192-point fine k- and q-mesh): 65 min on 16 vCPUs (AMD EPYC).", "Together these used 17 vCPU-hours."]}}